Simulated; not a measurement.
{"formula": "CsNaInI3", "space_group": "P2_1/m", "property": "Bader charges", "method": {"name": "r²SCAN+rVV10, with Bader's analysis of the density", "program": "our DFT code", "known_error": "In our tests on over 100 crystals, our DFT code's and VASP's mean charges of an element differed by 0.01 e in the median, and by about 0.3 e at most, in perchlorates, where our DFT code's match a calculation with all the electrons."}, "notes": ["Sites are numbered by element in the order of the structure's list, and are given only where an element's atoms differ by 0.05 e or more.", "A Bader charge is not an oxidation state: in a salt it's usually smaller, and in an alloy it also counts how the atoms share the space.", "Our own script averages the atoms' charges, and gives any maximum of the density on a bond between two like atoms of a non-metal or metalloid to those atoms.", "The values leave out spin–orbit coupling.", "The remaining notes are on the crystal's structure and ground state.", "The gap of a halide in r²SCAN+rVV10 is typically 25 to 35% too narrow, by our tests."], "values": {"mean_charges_e": {"Cs": 0.83, "Na": 0.86, "In": 0.58, "I": -0.76}, "charges_of_unlike_sites_e": {"I1": -0.73, "I2": -0.7, "I3": -0.84}, "mean_basin_volumes_Å3": {"Cs": 41.3, "Na": 10.6, "In": 33.0, "I": 55.7}}, "structure": {"cell": {"a": 9.085, "b": 5.358, "c": 11.454, "beta": 112.58}, "sites": [["Cs", "2e", 0.2397, 0.25, 0.2678], ["Na", "2e", 0.1564, 0.25, 0.6415], ["In", "2e", 0.6923, 0.25, 0.1199], ["I", "2e", 0.0859, 0.25, 0.8914], ["I", "2e", 0.5282, 0.25, 0.8213], ["I", "2e", 0.7849, 0.25, 0.4818]], "relaxed_in": "r²SCAN+rVV10", "starting_structure": "a calculated one from the Alexandria database"}, "ground_state": {"method": "r²SCAN+rVV10", "program": "our DFT code", "energy_above_hull_meV_per_atom": 68, "magnetic_order": "none"}, "notes_on_the_results": {"notes": ["The basins leave out 2% of the cell, where the density is under 0.001 electrons per bohr³."]}, "run_times": {"this_property": ["Our DFT code, r²SCAN+rVV10 single point with Bader charges (12 atoms, 96 k-points): 24 s on 16 vCPUs (Intel Xeon)."]}}